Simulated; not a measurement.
{"molecule": "Ir(O2CH)3", "what": "The cross section and rate for the ionisation of tris(formato)iridium by electrons, with its polarisability, in the gas", "formula": "C3H3IrO6", "ligands": {"O2CH": "formato"}, "about": "Each species is calculated as one molecule in vacuum, in its lowest form found. Molecules are chosen to fill series, and some have never been made.", "series": ["The ions of M(O2CH)3, in the gas", "The ions of IrX3, in the gas", "The ions of Ir(O2CH)ₙ, in the gas"], "method": {"structure": "The lowest form found of the neutral, a singlet, from starts that the learned potential OrbMol-v2 proposed. It was relaxed in ωB97X-D3(BJ), in PySCF.", "cross_section": "The binary-encounter-Bethe (BEB) model of Kim and Rudd (Phys. Rev. A 50, 3954), a formula with no fitted constant, on the binding and kinetic energies of Hartree–Fock orbitals from PySCF 2.15.1. Those are in def2-TZVP. The level with the largest share (96%) of the orbital that ωB97X-D3(BJ)'s ion lacks is moved to ωB97M-V's vertical ionisation energy, as is any that lies above that, and the others keep Hartree–Fock's energies, which are often too deep. The rates depend strongly on those levels, so they're rougher than the peak. It's the total over all the ions that a collision gives, but leaves out excitation followed by autoionisation. Orbitals of like energies are listed together. Atoms beyond Ne have that basis uncontracted, and SBKJC core potentials, after Huo and Kim (Chem. Phys. Lett. 319, 576). Ionisation from those cores is left out.", "on_G₀W₀'s_levels": "The same sum, on ωB97X-D3(BJ)'s orbitals in that basis, with their binding energies from PySCF's G₀W₀ (density-fitted, by analytic continuation), and with no level moved. Each estimates a band of the photoelectron spectrum, without spin–orbit coupling, though beyond about 20 eV a real band often breaks up into satellites. Levels that DFT puts deeper than 40 eV only keep DFT's energies, and are marked so. A level's make-up is Löwdin's, in the free atoms' orbitals.", "dipole_and_polarisability": "ωB97M-V without its VV10 term, in PySCF, with all electrons in x2c-TZVPPall and diffuse functions. The polarisability is the electronic part alone, from the dipole in small static fields."}, "checks_against_measurements": ["On 1 measured peak cross section of a transition metal's compound, BEB on Hartree–Fock's levels is off by 0.30 Å² (2.0%), but that is too few to judge. BEB on G₀W₀'s levels is off by 9.7%.", "The rates, and the cross sections away from the peak, aren't checked.", "On 23 measured first photoelectron bands of transition metals' compounds (mostly closed shells), G₀W₀ is off by a mean of 0.25 eV (2.6%) and at most 0.7 eV, which passes the limit of 5% that was set beforehand. Their deeper levels aren't checked.", "On 16 measured polarisabilities (of hydrides, halides, three metallocenes and OsO4), ωB97M-V is off by a mean of 0.31 Å³ (3.6%), which passes the limit of 6% that was set beforehand, as do its trends. It had no case like this one, so this counts as unchecked."], "vertical_ionisation_energy_eV": {"ωB97M-V": 8.99, "PBE0-D3(BJ)": 8.74, "r²SCAN-D4": 8.48, "B2GP-PLYP-D3(BJ)": 8.83}, "Hartree–Fock_orbitals_[binding_eV,kinetic_eV,electrons]": [[11.4, 66.9, 2, "moved to the ionisation energy"], [12.1, 67.1, 4], [13.4, 64.8, 6], [13.9, 62.2, 4], [14.4, 56.1, 2], [15.0, 61.7, 4], [15.7, 50.7, 2], [17.2, 51.0, 2], [18.1, 48.4, 4], [18.7, 60.8, 2], [19.3, 58.5, 4], [20.3, 55.2, 6], [23.4, 49.2, 6], [36.8, 77.8, 6], [40.3, 67.8, 6], [68.4, 60.5, 6], [116.0, 45.8, 2], [310.4, 436.1, 6], [560.4, 794.5, 12]], "BEB_cross_section_Å²": {"10 eV": 0.102, "12 eV": 0.314, "15 eV": 1.23, "20 eV": 4.01, "30 eV": 9.53, "50 eV": 15.1, "70 eV": 17.2, "100 eV": 17.8, "200 eV": 15.5, "500 eV": 9.77, "1000 eV": 6.1}, "its_peak": {"eV": 97, "Å²": 17.8}, "BEB_rate_coefficient_for_Maxwellian_electrons_m³_per_s": {"kT = 2 eV": {"value": 2.3e-16, "with_the_methods'_highest_and_lowest_ionisation_energies": [2.3e-16, 2.9e-16]}, "kT = 3 eV": {"value": 2e-15, "with_the_methods'_highest_and_lowest_ionisation_energies": [2e-15, 2.3e-15]}, "kT = 5 eV": {"value": 1.5e-14, "with_the_methods'_highest_and_lowest_ionisation_energies": [1.5e-14, 1.6e-14]}, "kT = 10 eV": {"value": 9.4e-14, "with_the_methods'_highest_and_lowest_ionisation_energies": [9.4e-14, 9.6e-14]}}, "on_G₀W₀'s_levels": {"G₀W₀_levels_[binding_eV,kinetic_eV,electrons,make-up]": [[9.0, 65.7, 2, "74% Ir 5d, 22% O 2p"], [9.5, 65.3, 4, "80% Ir 5d"], [11.9, 67.4, 6, "97% O 2p"], [12.2, 64.9, 4, "83% O 2p"], [12.7, 58.5, 2, "81% O 2p"], [13.4, 63.0, 4, "70% O 2p"], [14.2, 51.7, 2, "55% O 2p"], [15.5, 52.9, 2, "63% O 2p, 31% C 2p"], [16.1, 49.1, 4, "60% O 2p, 29% C 2p"], [16.7, 60.4, 2, "74% O 2p"], [17.2, 58.9, 4, "65% O 2p"], [17.7, 58.0, 6, "57% O 2p"], [20.8, 48.6, 4, "23% C 2p, 22% O 2p"], [21.2, 46.1, 2, "27% O 2p, 22% C 2s"], [31.1, 79.4, 6, "69% O 2s, 25% C 2p"], [34.3, 68.4, 6, "54% O 2s, 23% C 2s"], [60.8, 60.7, 6, "98% Ir 5p", "DFT's"], [104.0, 46.8, 2, "98% Ir 5s", "DFT's"], [283.8, 435.5, 6, "99% C 1s", "DFT's"], [524.1, 793.8, 12, "100% O 1s", "DFT's"]], "BEB_cross_section_Å²": {"10 eV": 0.195, "12 eV": 0.815, "15 eV": 2.71, "20 eV": 6.65, "30 eV": 13.2, "50 eV": 19.3, "70 eV": 21.3, "100 eV": 21.7, "200 eV": 18.4, "500 eV": 11.5, "1000 eV": 7.11}, "its_peak": {"eV": 90, "Å²": 21.8}, "BEB_rate_coefficient_for_Maxwellian_electrons_m³_per_s": {"kT = 2 eV": 4.9e-16, "kT = 3 eV": 3.8e-15, "kT = 5 eV": 2.5e-14, "kT = 10 eV": 1.3e-13}, "agreement": "Its first level, at 9.03 eV, is 1% below ωB97M-V's vertical ionisation energy without its spin–orbit shift. Its peak is 22% above that on Hartree–Fock's levels, and its rate at kT = 3 eV is 89% above theirs."}, "in_ωB97M-V": {"dipole_moment_D": 0.0, "mean_polarisability_Å³": 12.8}, "atoms_in_ωB97X-D3(BJ)_Å": "Ir 0.000 0.000 0.000; O -0.351 0.037 -2.045; C -0.041 -1.188 -2.124; O 0.292 -1.768 -1.047; H -0.060 -1.727 -3.086; O -0.075 1.973 0.638; C 1.080 2.176 0.157; O 1.647 1.194 -0.408; H 1.568 3.162 0.227; O -1.639 -0.946 0.850; C -1.039 -0.990 1.966; O 0.126 -0.493 2.012; H -1.509 -1.440 2.856", "run_times": ["ωB97X-D3(BJ) relaxations of a neutral species, with its vibrations, and its single points in four functionals and with spin–orbit coupling, and its ions at that structure, its Hartree–Fock orbitals and its dipole in small fields, in PySCF (13 atoms): 1,749 s on 8 vCPUs (Intel Xeon).", "ωB97X-D3(BJ) single points of a neutral and its cation, with the neutral's Hartree–Fock orbitals and G0W0 levels, in PySCF (13 atoms): 173 s on 8 vCPUs (Intel Xeon)."]}